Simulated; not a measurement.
{"film": "amorphous Ga–Zn oxide (Ga:Zn = 2:1)", "defect": "one H in an oxygen vacancy", "method": "Plane-wave PAW DFT in VASP 6.6.1, with the potentials In_d, Ga_d_GW, Zn, O and H, at 450 eV, in a periodic amorphous cell of about 72 metal atoms, made self-consistent at the one k-point (¼, ¼, ¼). Each run begins with a rough one in PBEsol, which in a charged cell gives a BRMIX warning, as it starts from neutral atoms. Every run is a single point at a structure that r²SCAN relaxed in our DFT code, in a cell that a learned potential had quenched. A defect's structure is a minimum from a search about one site. It needn't be the lowest there, nor its charge the stable one. The cell has one defect for about 100 O, and a uniform background cancels any charge. Its O are matched to the perfect film's by the least movement, which also names any vacant site, and a distance from the defect is from the nearest of that site and its H. r²SCAN and LAK are meta-GGAs, and HSE06 is a screened hybrid. A quadrupole coupling, as NMR sees it, is C_Q = eQV_zz/h, where V_zz is the largest principal value in size of the electric field gradient at the nucleus, with the atoms at rest and no spin. η is that tensor's asymmetry, from 0 to 1, and near 1 the sign of C_Q means little. Q is 2.85783 for ²H, −25.58 for ¹⁷O, 772 for ¹¹⁵In, 107 for ⁷¹Ga and 122 for ⁶⁷Zn, in mb (Pyykkö, Mol. Phys. 116, 1328, 2018), the last good to 8%. The cores are frozen, so their polarisation is left out. The atoms described are any H, any hydroxyl's O, the nearest metal to any H on metal and, where electrons are trapped, the nearby metal or pair of metals whose spheres gain most s electrons in r²SCAN. Beside an H, those must also match the metals that hold the electrons in our DFT code. If that leaves no O or no metal, the most changed one is added, which is that within 4 Å whose 1s level the defect moves most, up or down. In, Ga and Zn count as bonded to O within 2.65, 2.35 and 2.5 Å, and to H within 2.45, 2.2 and 2.25, and H to O within 1.3.", "film's_making": "The film is modelled by 8 cubic, periodic and stoichiometric cells of 168 atoms, with no surface and no hydrogen of their own. A learned potential cooled each from a melt, at 10 K/ps from 1,900 to 700 K, at no pressure. r²SCAN relaxed the cells to zero pressure, though a cube keeps a shear stress of about 1 GPa, and aged them: it put a vacancy (neutral, and +2) or a proton at each O, or a hydride beside each metal atom, relaxed, undid that and relaxed again, and kept any form that was over 0.04 eV lower with no O–O or metal–metal bond. A wider search can still find lower ones. A sputtered or ALD film isn't made so, and its structure may differ.", "known_errors": "Against PySCF's r²SCAN with all electrons in 11 small molecules, the gradients at In, Ga and Zn were on average 10 to 12% too small with the usual potentials, and 2 to 4% with semicore ones, which free the next s and p shells. With either they were about 4% too small at O, and 3% too large at H. In four cells of amorphous InGaZnO₄, semicore potentials raised In's by 10%, Ga's by 9% and Zn's by 4%. No value here is corrected for that. In five defects' cells with the usual potentials, a cutoff of 600 eV or four k-points moved an element's in r²SCAN by under 1% on average. No larger cell was tried, and no second code has repeated a film.", "lab_check": "Against seven measured couplings of Zn, Ga and O in crystalline oxides and hydroxides, r²SCAN's median miss was 20%, which misses our bar of 15%, LAK's 20% and HSE06's 18%. r²SCAN's were 20 to 26% too small at three Ga, 43% at the one Zn, and up to 17% too large at three O. With semicore potentials, which we tried afterwards, its median miss was 18%. We found none at In or H, or in a film.", "series": "Quadrupole couplings: single H atoms in oxygen vacancies in amorphous Ga–Zn oxide (Ga:Zn = 2:1)", "cell": {"name": "cell 3, site 93", "atoms_with_no_defect": "Ga48 Zn24 O96", "side_Å": 12.69, "film's_density_g/cm³": 5.08}, "charge": "+1", "hydrogen_is": "H on metal", "metals_about_the_vacant_site_in_the_perfect_film": "Ga2Zn2", "atoms_within_4_Å_of_the_defect_or_described_below,_by_their_numbers_in_this_cell,_xyz_in_Å": "the vacant site: -0.39 -1.08 0.10; H 167: 0.00 0.00 0.00; Ga 40: -0.88 1.11 -0.75; Zn 59: 1.83 0.28 0.48; O 110: -0.79 -3.21 -0.03; Ga 21: 0.02 -2.53 -1.52; Zn 60: -0.89 -2.61 1.84; O 92: 1.54 -0.98 1.93; O 142: -0.25 -1.05 -2.57; O 117: -0.55 2.66 0.18; O 129: 2.45 0.15 -1.36; O 141: -2.44 0.48 -1.47; O 104: 0.02 1.79 -2.33; O 157: -0.43 1.16 2.76; O 106: 1.89 2.16 1.16; O 145: 1.88 -2.67 -1.32; Zn 69: 1.25 0.29 -2.99; O 113: -1.24 -1.34 3.28; Ga 36: 0.29 2.67 1.95; O 90: -3.14 0.15 1.51; O 121: -3.54 -2.57 0.06; Zn 71: 1.03 3.11 -1.19; Ga 28: -1.91 -0.44 -3.01; Ga 39: 0.77 -0.10 3.45; O 93: 0.72 -3.83 2.11; Ga 17: 2.20 -2.67 2.23; Zn 65: -2.54 -4.25 0.28; Ga 27: -2.18 0.37 3.28; Ga 13: -4.19 -1.39 1.24; Ga 10: 3.18 -1.52 -1.88", "nuclei": [{"nucleus": "²H of atom 167", "is": "an H on metal", "neighbours_(and_how_many_O_each_metal_has)": "Ga at 1.60 Å (3 O), Zn at 1.91 Å (3 O); nearest O at 2.66 and 2.72 Å", "C_Q_MHz": {"r²SCAN": 0.069, "LAK": 0.072, "HSE06": 0.07}, "η": {"r²SCAN": 0.26, "LAK": 0.26, "HSE06": 0.28}}, {"nucleus": "¹⁷O of atom 104", "is": "the most changed O within 4 Å", "neighbours_(and_how_many_O_each_metal_has)": "Ga at 1.92 Å (5 O), Ga at 1.94 Å (3 O), Zn at 2.02 Å (4 O), Zn at 2.05 Å (4 O)", "from_the_defect_Å": 2.94, "in_the_perfect_film": "Ga at 1.82 Å (5 O), Zn at 1.90 Å (4 O), Zn at 1.94 Å (4 O)", "moved_from_there_Å": 0.26, "in_the_perfect_film_in_r²SCAN": {"C_Q_MHz": 4.14, "η": 0.85}, "C_Q_MHz": {"r²SCAN": -2.89, "LAK": -2.8, "HSE06": -3.0}, "η": {"r²SCAN": 0.36, "LAK": 0.4, "HSE06": 0.36}}, {"nucleus": "⁷¹Ga of atom 40", "is": "the nearest metal to an H on metal", "neighbours": "O at 1.83, 1.83 and 1.94 Å; H at 1.60 Å; nearest metal Zn at 2.80 Å", "from_the_defect_Å": 1.6, "in_the_perfect_film": "O at 1.82, 1.85, 1.85 and 1.96 Å; nearest metal Zn at 2.90 Å", "moved_from_there_Å": 1.23, "in_the_perfect_film_in_r²SCAN": {"C_Q_MHz": 18.1, "η": 0.81}, "C_Q_MHz": {"r²SCAN": 25.7, "LAK": 25.6, "HSE06": 26.2}, "η": {"r²SCAN": 0.43, "LAK": 0.43, "HSE06": 0.46}}], "other_atoms_within_4_Å": {"columns": "the atom (and its neighbours), its distance from the defect in Å, C_Q in MHz in the perfect film in r²SCAN, the same here in r²SCAN, LAK and HSE06, and η here in r²SCAN", "rows": ["Zn 59 (3 O and 1 H, was 5 O) 1.91 -12.7 28.4 28.9 28.7 0.59", "O 110 (GaZn2, was Ga2Zn2) 2.16 2.91 -4.32 -4.03 -4.53 0.85", "Ga 21 (4 O, was 5 O) 2.21 -13.5 -17.3 -17.4 -18.1 0.55", "Zn 60 (4 O, was 5 O) 2.36 18.2 -23.2 -23.5 -24.5 0.09", "O 92 (Ga2Zn) 2.66 5.92 5.54 5.22 5.71 0.25", "O 142 (Ga2Zn, was Ga2Zn2) 2.68 3.86 5.14 4.89 5.23 0.41", "O 117 (Ga3Zn, was Ga2Zn2) 2.72 -3.97 -3.35 -3.21 -3.47 0.43", "O 129 (GaZn3) 2.80 -1.59 -2.25 -2.19 -2.27 0.71", "O 141 (Ga2Zn) 2.89 4.90 4.21 3.98 4.32 0.71", "O 157 (Ga3) 3.03 6.40 6.33 5.97 6.52 0.14", "O 106 (Ga2Zn) 3.10 4.43 4.79 4.55 4.93 0.41", "O 145 (Ga3) 3.11 3.75 4.13 3.84 4.28 0.94", "Zn 69 (4 O) 3.25 19.3 -24.2 -24.5 -25.4 0.31", "O 113 (Ga2Zn) 3.29 5.65 4.37 4.23 4.46 0.23", "Ga 36 (5 O) 3.32 -18.8 -12.1 -12.3 -12.4 0.89", "O 90 (Ga3) 3.32 3.37 5.56 5.26 5.70 0.15", "O 121 (GaZn2) 3.48 -4.50 5.25 4.87 5.42 0.84", "Zn 71 (4 O) 3.48 21.0 29.2 29.9 29.6 0.57", "Ga 28 (4 O) 3.52 -10.1 -9.8 -9.8 -10.1 0.99", "Ga 39 (4 O) 3.54 -10.3 -14.0 -14.2 -14.5 0.57", "O 93 (Ga2Zn2) 3.57 -2.60 -2.90 -2.80 -3.00 0.43", "Ga 17 (4 O) 3.70 -13.1 13.4 13.6 14.3 0.93", "Zn 65 (5 O, was 6 O) 3.83 19.4 20.1 20.6 20.4 0.33", "Ga 27 (5 O, was 4 O) 3.93 21.0 14.4 14.6 14.7 0.98", "Ga 13 (4 O) 3.98 20.4 18.0 18.1 18.7 0.93", "Ga 10 (4 O) 4.00 -15.8 -15.1 -15.1 -15.8 0.69"]}, "run_times": ["r²SCAN ground state, with core levels and field gradients, in VASP, 2 runs (168 atoms): 348 to 660 s each on 16 vCPUs (AMD EPYC, Intel Xeon).", "LAK ground state, with core levels and field gradients, in VASP (168 atoms): 636 s on 16 vCPUs (Intel Xeon).", "HSE06 ground state, with core levels and field gradients, in VASP (168 atoms): 3,299 s on 16 vCPUs (Intel Xeon)."]}